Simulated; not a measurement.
{"material": "monolayer MoTe₂ on TiN(110)", "family": "contacts to monolayer semiconductors", "design": {"channel": "MoTe2", "contact": "TiN", "face": "(110)"}, "system": "monolayer MoTe₂ on TiN(110)", "channel": "MoTe₂", "contact": "TiN", "contact_structure": "rock salt", "contact_face": "(110)", "method": "One unstrained sheet on a slab of the contact, relaxed in r²SCAN+rVV10 by our DFT code, with 0.1 eV of Gaussian smearing, from a structure that the learned potential PET-MAD had chosen and relaxed. The free sheet's HSE06 band edges, with spin–orbit shifts from r²SCAN in VASP, are placed by the electrostatic potential at the sheet's innermost atoms. The values are the cells' weighted mean.", "check_against_measurements": {"summary": "Against published spectra of 18 monolayers on clean conductors (such as those of Bruix et al.), hole barriers were 0.20 eV off (root mean square, and 0.64 at worst), and the change from one channel to another 0.13 eV off, while three monolayer transistors' electron barriers (Xing et al. and Liu et al.) were 0.16 to 0.63 eV under the calculated ones. The change from one contact to another is much less sure: in those spectra it was 0.23 eV off, no better than predicting no change (0.20), and in devices, mostly of thicker flakes that were calculated as one sheet, it was 0.34 eV off against 0.42, a gain that rests on one laboratory's series, with only 5 of 14 large calculated changes measured at half their size or more. One more measured contact gave no result, as its relaxation didn't settle. A later comparison, with one spectrum each of MoSSe, WSSe, PtTe₂, phosphorene, arsenene and PbI₂ (such as that of Sakano et al.), was worse: their hole barriers were 0.38 eV off (0.73 for phosphorene), and a change of channel 0.41 eV, against 0.73 for predicting none. Beyond those, only the dichalcogenides of Mo and W, PtSe₂, InSe and GaSe were compared. The other properties, the metallic compounds and most of the other contacts weren't.", "properties": {"electron barrier": {"bar": "missed, with an error of 0.23 eV in a change of contact in spectra, against 0.20 for predicting no change, though it met the bar in devices and, over all the spectra, for a change of channel", "least_change_taken_as_resolved": "0.45 eV"}, "hole barrier": {"bar": "missed, with an error of 0.23 eV in a change of contact in spectra, against 0.20 for predicting no change, though it met the bar in devices and, over all the spectra, for a change of channel", "least_change_taken_as_resolved": "0.45 eV"}}, "failed": {"a barrier's change between two contacts, against spectra": "an error in a change of 0.23 eV, against a bar of 0.40 and 0.20 for predicting no change, though it beat that against devices"}}, "limits": "This is an ideal, clean and static contact to an undoped sheet, unlike a metal that is evaporated straight onto one. The free sheet's edges are moved rigidly, which leaves out the contact's screening of the gap and the mixing of their states. Barriers read from transistors can be far lower. Only pure Fe, Co and Ni have spin, and no charge density wave is looked for, though a contact's free top layer can relax into one. The sheet can shift one thin slab's work function by up to about 0.3 eV.", "caution": "Some of these results are doubtful; see the notes after them.", "definitions": "The electron barrier is the sheet's conduction edge less the Fermi level, and the hole barrier the Fermi level less its valence edge. The spacing is between the two facing planes of atoms. The work of separation parts the two without letting either relax.", "free_sheet": {"structure": "2H", "lattice_A": [3.539, 3.539], "ionisation_energy_eV": 5.079, "electron_affinity_eV": 3.703}, "values": {"electron_barrier_eV": 0.357, "hole_barrier_eV": 1.019, "work_function_of_slab_underside_eV": 3.074, "vacuum_level_change_on_adding_sheet_eV": 0.958, "rigid_work_of_separation_J_per_m2": 1.147, "spacing_between_outer_planes_A": 2.633}, "cells": [{"contact_thickness": "6 planes", "contact_strains": [0.0259, -0.0228], "area_A2": 75.92, "weight": 0.5, "values": {"electron_barrier_eV": 0.353, "hole_barrier_eV": 1.023, "work_function_of_slab_underside_eV": 3.052, "vacuum_level_change_on_adding_sheet_eV": 0.976, "rigid_work_of_separation_J_per_m2": 1.138, "spacing_between_outer_planes_A": 2.635}, "largest_force_eV_per_A": 0.039, "structure_from_learned_potential": {"cell_A": [[-0.0, 6.129, 0.0], [-12.386, -3.065, 0.0], [0.0, 0.0, 27.71]], "symbols": ["Mo", "Te", "Te", "Mo", "Te", "Te", "Mo", "Te", "Te", "Mo", "Te", "Te", "Mo", "Te", "Te", "Mo", "Te", "Te", "Mo", "Te", "Te", "Ti", "Ti", "Ti", "Ti", "Ti", "Ti", "N", "N", "N", "N", "N", "N", "Ti", "Ti", "Ti", "Ti", "Ti", "Ti", "N", "N", "N", "N", "N", "N", "Ti", "Ti", "Ti", "Ti", "Ti", "Ti", "N", "N", "N", "N", "N", "N", "Ti", "Ti", "Ti", "Ti", "Ti", "Ti", "N", "N", "N", "N", "N", "N", "Ti", "Ti", "Ti", "Ti", "Ti", "Ti", "N", "N", "N", "N", "N", "N", "Ti", "Ti", "Ti", "Ti", "Ti", "Ti", "N", "N", "N", "N", "N", "N"], "positions_A": [[-17.262, 2.693, 18.814], [-17.389, 4.648, 20.667], [-17.328, 4.645, 16.918], [-13.838, 2.384, 18.796], [-13.847, 4.614, 20.471], [-13.8, 4.624, 17.199], [-15.75, 5.756, 18.812], [-15.616, 7.711, 20.663], [-15.682, 7.711, 16.919], [-10.311, 2.418, 18.79], [-10.308, 4.556, 20.574], [-10.304, 4.576, 17.084], [-11.969, 5.808, 18.838], [-12.062, 7.708, 20.706], [-12.105, 7.698, 16.842], [-6.785, 2.383, 18.797], [-6.774, 4.615, 20.473], [-6.818, 4.624, 17.201], [-8.652, 5.813, 18.84], [-8.557, 7.711, 20.71], [-8.517, 7.7, 16.84], [0.001, -0.031, 14.309], [-4.133, -0.002, 14.327], [-8.257, 0.019, 14.327], [0.003, 3.084, 14.327], [-4.121, 3.062, 14.326], [-8.255, 3.034, 14.308], [-6.193, -0.002, 14.338], [-10.319, -0.004, 14.328], [-2.058, 3.063, 14.337], [-6.194, 3.067, 14.335], [-10.319, 3.065, 14.322], [-2.057, 0.002, 14.335], [-10.32, 1.53, 13.015], [-2.072, 4.598, 13.019], [-6.197, -1.532, 13.026], [-10.32, -1.533, 13.018], [-2.057, 1.533, 13.026], [-6.182, 1.533, 13.019], [-4.131, 4.597, 12.981], [-8.256, -1.534, 12.979], [0.002, 1.531, 12.979], [-4.124, 1.531, 12.981], [-8.254, 1.528, 12.972], [-0.001, 4.593, 12.972], [-8.257, 0.0, 11.463], [0.0, 3.065, 11.463], [-4.129, 3.065, 11.463], [-8.257, 3.065, 11.463], [0.0, 0.0, 11.463], [-4.129, 0.0, 11.463], [-2.064, 3.065, 11.432], [-6.193, 3.065, 11.432], [-10.322, 3.065, 11.432], [-2.064, 0.0, 11.432], [-6.193, 0.0, 11.432], [-10.322, 0.0, 11.432], [-6.193, -1.532, 9.933], [-10.322, -1.532, 9.933], [-2.064, 1.532, 9.933], [-6.193, 1.532, 9.933], [-10.322, 1.532, 9.933], [-2.064, 4.597, 9.933], [0.0, 1.532, 9.972], [-4.129, 1.532, 9.972], [-8.257, 1.532, 9.972], [0.0, 4.597, 9.972], [-4.129, 4.597, 9.972], [-8.257, -1.532, 9.972], [-4.129, 3.065, 8.393], [-8.257, 3.065, 8.393], [0.0, 0.0, 8.393], [-4.129, 0.0, 8.393], [-8.257, 0.0, 8.393], [0.0, 3.065, 8.393], [-10.322, 3.065, 8.436], [-2.064, 0.0, 8.436], [-6.193, 0.0, 8.436], [-10.322, 0.0, 8.436], [-2.064, 3.065, 8.436], [-6.193, 3.065, 8.436], [-2.064, 1.532, 7.165], [-6.193, 1.532, 7.165], [-10.322, 1.532, 7.165], [-2.064, 4.597, 7.165], [-6.193, -1.532, 7.165], [-10.322, -1.532, 7.165], [-8.257, 1.532, 7.0], [0.0, 4.597, 7.0], [-4.129, 4.597, 7.0], [-8.257, -1.532, 7.0], [0.0, 1.532, 7.0], [-4.129, 1.532, 7.0]]}, "structure_after_dft": {"cell_A": [[-0.0, 6.129, 0.0], [-12.386, -3.065, 0.0], [0.0, 0.0, 27.71]], "symbols": ["Mo", "Te", "Te", "Mo", "Te", "Te", "Mo", "Te", "Te", "Mo", "Te", "Te", "Mo", "Te", "Te", "Mo", "Te", "Te", "Mo", "Te", "Te", "Ti", "Ti", "Ti", "Ti", "Ti", "Ti", "N", "N", "N", "N", "N", "N", "Ti", "Ti", "Ti", "Ti", "Ti", "Ti", "N", "N", "N", "N", "N", "N", "Ti", "Ti", "Ti", "Ti", "Ti", "Ti", "N", "N", "N", "N", "N", "N", "Ti", "Ti", "Ti", "Ti", "Ti", "Ti", "N", "N", "N", "N", "N", "N", "Ti", "Ti", "Ti", "Ti", "Ti", "Ti", "N", "N", "N", "N", "N", "N", "Ti", "Ti", "Ti", "Ti", "Ti", "Ti", "N", "N", "N", "N", "N", "N"], "positions_A": [[-17.432, 2.644, 18.758], [-17.353, 4.682, 20.543], [-17.307, 4.692, 16.938], [-13.872, 2.617, 18.758], [-13.838, 4.665, 20.566], [-13.743, 4.671, 16.99], [-15.574, 5.708, 18.755], [-15.653, 7.745, 20.544], [-15.703, 7.757, 16.938], [-10.312, 2.598, 18.794], [-10.311, 4.667, 20.595], [-10.308, 4.661, 17.053], [-12.066, 5.74, 18.819], [-12.106, 7.771, 20.594], [-12.099, 7.774, 16.94], [-6.751, 2.618, 18.759], [-6.782, 4.665, 20.569], [-6.876, 4.671, 16.993], [-8.554, 5.739, 18.821], [-8.516, 7.772, 20.595], [-8.525, 7.774, 16.941], [0.003, -0.008, 14.318], [-4.114, 0.0, 14.327], [-8.243, 0.007, 14.328], [-0.015, 3.071, 14.328], [-4.143, 3.064, 14.326], [-8.261, 3.057, 14.318], [-6.186, 0.002, 14.35], [-10.322, -0.0, 14.355], [-2.071, 3.067, 14.349], [-6.197, 3.067, 14.342], [-10.322, 3.066, 14.34], [-2.06, 0.002, 14.343], [-10.322, 1.527, 13.031], [-2.068, 4.594, 13.024], [-6.192, -1.533, 13.032], [-10.322, -1.53, 13.043], [-2.065, 1.531, 13.031], [-6.19, 1.529, 13.024], [-4.127, 4.597, 12.981], [-8.256, -1.53, 12.982], [-0.001, 1.535, 12.982], [-4.13, 1.532, 12.981], [-8.258, 1.527, 12.981], [0.001, 4.592, 12.981], [-8.257, 0.0, 11.509], [0.0, 3.065, 11.509], [-4.129, 3.065, 11.509], [-8.257, 3.065, 11.509], [0.0, 0.0, 11.509], [-4.129, 0.0, 11.509], [-2.064, 3.065, 11.443], [-6.193, 3.065, 11.443], [-10.322, 3.065, 11.443], [-2.064, 0.0, 11.443], [-6.193, 0.0, 11.443], [-10.322, 0.0, 11.443], [-6.193, -1.532, 9.94], [-10.322, -1.532, 9.94], [-2.064, 1.532, 9.94], [-6.193, 1.532, 9.94], [-10.322, 1.532, 9.94], [-2.064, 4.597, 9.94], [0.0, 1.532, 9.985], [-4.129, 1.532, 9.985], [-8.257, 1.532, 9.985], [0.0, 4.597, 9.985], [-4.129, 4.597, 9.985], [-8.257, -1.532, 9.985], [-4.129, 3.065, 8.384], [-8.257, 3.065, 8.384], [0.0, 0.0, 8.384], [-4.129, 0.0, 8.384], [-8.257, 0.0, 8.384], [0.0, 3.065, 8.384], [-10.322, 3.065, 8.462], [-2.064, 0.0, 8.462], [-6.193, 0.0, 8.462], [-10.322, 0.0, 8.462], [-2.064, 3.065, 8.462], [-6.193, 3.065, 8.462], [-2.064, 1.532, 7.176], [-6.193, 1.532, 7.176], [-10.322, 1.532, 7.176], [-2.064, 4.597, 7.176], [-6.193, -1.532, 7.176], [-10.322, -1.532, 7.176], [-8.257, 1.532, 7.023], [0.0, 4.597, 7.023], [-4.129, 4.597, 7.023], [-8.257, -1.532, 7.023], [0.0, 1.532, 7.023], [-4.129, 1.532, 7.023]]}}, {"contact_thickness": "7 planes", "contact_strains": [0.0259, -0.0228], "area_A2": 75.92, "weight": 0.5, "values": {"electron_barrier_eV": 0.362, "hole_barrier_eV": 1.014, "work_function_of_slab_underside_eV": 3.097, "vacuum_level_change_on_adding_sheet_eV": 0.941, "rigid_work_of_separation_J_per_m2": 1.156, "spacing_between_outer_planes_A": 2.632}, "largest_force_eV_per_A": 0.028, "structure_from_learned_potential": {"cell_A": [[-0.0, 6.129, 0.0], [-12.386, -3.065, 0.0], [0.0, 0.0, 29.203]], "symbols": ["Mo", "Te", "Te", "Mo", "Te", "Te", "Mo", "Te", "Te", "Mo", "Te", "Te", "Mo", "Te", "Te", "Mo", "Te", "Te", "Mo", "Te", "Te", "Ti", "Ti", "Ti", "Ti", "Ti", "Ti", "N", "N", "N", "N", "N", "N", "Ti", "Ti", "Ti", "Ti", "Ti", "Ti", "N", "N", "N", "N", "N", "N", "Ti", "Ti", "Ti", "Ti", "Ti", "Ti", "N", "N", "N", "N", "N", "N", "Ti", "Ti", "Ti", "Ti", "Ti", "Ti", "N", "N", "N", "N", "N", "N", "Ti", "Ti", "Ti", "Ti", "Ti", "Ti", "N", "N", "N", "N", "N", "N", "Ti", "Ti", "Ti", "Ti", "Ti", "Ti", "N", "N", "N", "N", "N", "N", "Ti", "Ti", "Ti", "Ti", "Ti", "Ti", "N", "N", "N", "N", "N", "N"], "positions_A": [[-17.257, 2.693, 20.31], [-17.383, 4.648, 22.162], [-17.322, 4.644, 18.411], [-13.832, 2.383, 20.29], [-13.841, 4.614, 21.964], [-13.794, 4.624, 18.694], [-15.746, 5.755, 20.306], [-15.61, 7.711, 22.158], [-15.677, 7.711, 18.414], [-10.306, 2.418, 20.283], [-10.3, 4.556, 22.068], [-10.296, 4.577, 18.578], [-11.961, 5.808, 20.332], [-12.056, 7.708, 22.201], [-12.1, 7.698, 18.335], [-6.778, 2.383, 20.292], [-6.767, 4.614, 21.968], [-6.81, 4.623, 18.695], [-8.644, 5.812, 20.334], [-8.552, 7.711, 22.203], [-8.511, 7.7, 18.334], [0.001, -0.03, 15.804], [-4.132, -0.002, 15.822], [-8.256, 0.019, 15.823], [0.003, 3.083, 15.822], [-4.121, 3.062, 15.821], [-8.255, 3.034, 15.803], [-6.193, -0.002, 15.831], [-10.318, -0.004, 15.822], [-2.058, 3.063, 15.831], [-6.194, 3.068, 15.829], [-10.318, 3.065, 15.815], [-2.057, 0.003, 15.829], [-10.319, 1.53, 14.504], [-2.071, 4.598, 14.51], [-6.196, -1.532, 14.517], [-10.32, -1.533, 14.509], [-2.057, 1.533, 14.517], [-6.182, 1.534, 14.51], [-4.13, 4.597, 14.479], [-8.256, -1.534, 14.476], [0.003, 1.531, 14.477], [-4.123, 1.531, 14.479], [-8.254, 1.527, 14.47], [-0.0, 4.592, 14.47], [-8.257, 0.0, 12.961], [0.0, 3.065, 12.961], [-4.129, 3.065, 12.961], [-8.257, 3.065, 12.961], [0.0, 0.0, 12.961], [-4.129, 0.0, 12.961], [-2.064, 3.065, 12.923], [-6.193, 3.065, 12.923], [-10.322, 3.065, 12.923], [-2.064, 0.0, 12.923], [-6.193, 0.0, 12.923], [-10.322, 0.0, 12.923], [-6.193, -1.532, 11.444], [-10.322, -1.532, 11.444], [-2.064, 1.532, 11.444], [-6.193, 1.532, 11.444], [-10.322, 1.532, 11.444], [-2.064, 4.597, 11.444], [0.0, 1.532, 11.45], [-4.129, 1.532, 11.45], [-8.257, 1.532, 11.45], [0.0, 4.597, 11.45], [-4.129, 4.597, 11.45], [-8.257, -1.532, 11.45], [-4.129, 3.065, 9.936], [-8.257, 3.065, 9.936], [0.0, 0.0, 9.936], [-4.129, 0.0, 9.936], [-8.257, 0.0, 9.936], [0.0, 3.065, 9.936], [-10.322, 3.065, 9.972], [-2.064, 0.0, 9.972], [-6.193, 0.0, 9.972], [-10.322, 0.0, 9.972], [-2.064, 3.065, 9.972], [-6.193, 3.065, 9.972], [-2.064, 1.532, 8.395], [-6.193, 1.532, 8.395], [-10.322, 1.532, 8.395], [-2.064, 4.597, 8.395], [-6.193, -1.532, 8.395], [-10.322, -1.532, 8.395], [-8.257, 1.532, 8.436], [0.0, 4.597, 8.436], [-4.129, 4.597, 8.436], [-8.257, -1.532, 8.436], [0.0, 1.532, 8.436], [-4.129, 1.532, 8.436], [0.0, 0.0, 7.166], [-4.129, 0.0, 7.166], [-8.257, 0.0, 7.166], [0.0, 3.065, 7.166], [-4.129, 3.065, 7.166], [-8.257, 3.065, 7.166], [-6.193, 0.0, 7.0], [-10.322, 0.0, 7.0], [-2.064, 3.065, 7.0], [-6.193, 3.065, 7.0], [-10.322, 3.065, 7.0], [-2.064, 0.0, 7.0]]}, "structure_after_dft": {"cell_A": [[-0.0, 6.129, 0.0], [-12.386, -3.065, 0.0], [0.0, 0.0, 29.203]], "symbols": ["Mo", "Te", "Te", "Mo", "Te", "Te", "Mo", "Te", "Te", "Mo", "Te", "Te", "Mo", "Te", "Te", "Mo", "Te", "Te", "Mo", "Te", "Te", "Ti", "Ti", "Ti", "Ti", "Ti", "Ti", "N", "N", "N", "N", "N", "N", "Ti", "Ti", "Ti", "Ti", "Ti", "Ti", "N", "N", "N", "N", "N", "N", "Ti", "Ti", "Ti", "Ti", "Ti", "Ti", "N", "N", "N", "N", "N", "N", "Ti", "Ti", "Ti", "Ti", "Ti", "Ti", "N", "N", "N", "N", "N", "N", "Ti", "Ti", "Ti", "Ti", "Ti", "Ti", "N", "N", "N", "N", "N", "N", "Ti", "Ti", "Ti", "Ti", "Ti", "Ti", "N", "N", "N", "N", "N", "N", "Ti", "Ti", "Ti", "Ti", "Ti", "Ti", "N", "N", "N", "N", "N", "N"], "positions_A": [[-17.436, 2.632, 20.24], [-17.345, 4.674, 22.021], [-17.301, 4.686, 18.424], [-13.865, 2.616, 20.241], [-13.832, 4.656, 22.055], [-13.732, 4.663, 18.466], [-15.557, 5.698, 20.237], [-15.648, 7.737, 22.022], [-15.697, 7.749, 18.423], [-10.305, 2.594, 20.278], [-10.304, 4.659, 22.082], [-10.301, 4.654, 18.535], [-12.061, 5.726, 20.304], [-12.1, 7.763, 22.076], [-12.092, 7.766, 18.425], [-6.746, 2.617, 20.242], [-6.776, 4.656, 22.059], [-6.874, 4.662, 18.469], [-8.545, 5.723, 20.306], [-8.51, 7.762, 22.077], [-8.52, 7.765, 18.427], [0.002, -0.007, 15.81], [-4.114, 0.001, 15.818], [-8.242, 0.009, 15.82], [-0.017, 3.073, 15.82], [-4.142, 3.066, 15.818], [-8.259, 3.057, 15.81], [-6.186, 0.003, 15.828], [-10.322, 0.0, 15.833], [-2.071, 3.067, 15.828], [-6.195, 3.067, 15.822], [-10.322, 3.066, 15.82], [-2.062, 0.002, 15.822], [-10.322, 1.528, 14.509], [-2.069, 4.595, 14.498], [-6.193, -1.532, 14.505], [-10.322, -1.529, 14.522], [-2.064, 1.532, 14.504], [-6.188, 1.53, 14.498], [-4.127, 4.598, 14.477], [-8.256, -1.53, 14.48], [-0.001, 1.535, 14.48], [-4.13, 1.533, 14.477], [-8.258, 1.528, 14.477], [0.001, 4.592, 14.477], [-8.257, 0.0, 12.991], [0.0, 3.065, 12.991], [-4.129, 3.065, 12.991], [-8.257, 3.065, 12.991], [0.0, 0.0, 12.991], [-4.129, 0.0, 12.991], [-2.064, 3.065, 12.922], [-6.193, 3.065, 12.922], [-10.322, 3.065, 12.922], [-2.064, 0.0, 12.922], [-6.193, 0.0, 12.922], [-10.322, 0.0, 12.922], [-6.193, -1.532, 11.461], [-10.322, -1.532, 11.461], [-2.064, 1.532, 11.461], [-6.193, 1.532, 11.461], [-10.322, 1.532, 11.461], [-2.064, 4.597, 11.461], [0.0, 1.532, 11.459], [-4.129, 1.532, 11.459], [-8.257, 1.532, 11.459], [0.0, 4.597, 11.459], [-4.129, 4.597, 11.459], [-8.257, -1.532, 11.459], [-4.129, 3.065, 9.941], [-8.257, 3.065, 9.941], [0.0, 0.0, 9.941], [-4.129, 0.0, 9.941], [-8.257, 0.0, 9.941], [0.0, 3.065, 9.941], [-10.322, 3.065, 9.993], [-2.064, 0.0, 9.993], [-6.193, 0.0, 9.993], [-10.322, 0.0, 9.993], [-2.064, 3.065, 9.993], [-6.193, 3.065, 9.993], [-2.064, 1.532, 8.392], [-6.193, 1.532, 8.392], [-10.322, 1.532, 8.392], [-2.064, 4.597, 8.392], [-6.193, -1.532, 8.392], [-10.322, -1.532, 8.392], [-8.257, 1.532, 8.452], [0.0, 4.597, 8.452], [-4.129, 4.597, 8.452], [-8.257, -1.532, 8.452], [0.0, 1.532, 8.452], [-4.129, 1.532, 8.452], [0.0, 0.0, 7.175], [-4.129, 0.0, 7.175], [-8.257, 0.0, 7.175], [0.0, 3.065, 7.175], [-4.129, 3.065, 7.175], [-8.257, 3.065, 7.175], [-6.193, 0.0, 7.026], [-10.322, 0.0, 7.026], [-2.064, 3.065, 7.026], [-6.193, 3.065, 7.026], [-10.322, 3.065, 7.026], [-2.064, 0.0, 7.026]]}}], "notes_on_the_results": {"notes": ["the sheet is chemically bound, by over 1 J/m², so mixed states may lie in its gap, and the barriers only say where the free sheet's edges would lie"]}, "run_times": ["starting structure from the learned potential PET-MAD, 2 runs (93 to 105 atoms): 58 s each on 16 vCPUs (AMD EPYC).", "r²SCAN+rVV10 relaxation in our DFT code (93 atoms): 1,468 s on 16 vCPUs (Intel Xeon).", "r²SCAN+rVV10 single point in our DFT code, 2 runs (93 to 105 atoms): 115 to 411 s each on 60 vCPUs (AMD EPYC).", "r²SCAN+rVV10 single points on the whole and its two parts in our DFT code (93 atoms): 350 s on 16 vCPUs (AMD EPYC).", "r²SCAN+rVV10 relaxation in our DFT code (105 atoms): 604 s on 60 vCPUs (AMD EPYC).", "r²SCAN+rVV10 single points on the whole and its two parts in our DFT code (105 atoms): 238 s on 60 vCPUs (AMD EPYC)."]}